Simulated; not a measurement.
{"subject": "4H-SiC with Mg on 2.78% of the Si sites (1.3×10²¹ cm⁻³)", "series": ["Dopants on 2.78% of the Si sites of 4H-SiC (1.3×10²¹ cm⁻³)", "Mg on Si in 4H-SiC"], "host": {"name": "4H-SiC", "space_group": "P6_3mc", "conventional_vectors_ang": {"a": [1.539, -2.665, 0.0], "b": [-3.078, 0.0, 0.0], "c": [0.0, 0.0, -10.077]}, "about": "Its lattice was relaxed beforehand in our DFT code, with r²SCAN.", "conduction_edge_at": "M", "valence_edge_at": "Γ"}, "cell": {"about": "One neutral dopant in a periodic cell with the undoped lattice, so the dopants form an ordered array, all of them substitutional, with no pairs, clusters or compensating defects. It doesn't show whether so much can be dissolved, or how much of it would be active in a real sample. In particular, one neutral dopant can't form a negative DX centre by taking another's electron.", "formula": "Si35C36Mg", "nearest_dopants_apart_ang": 9.2, "vectors_ang": [[9.233, 0.0, 0.0], [-4.617, 7.996, 0.0], [0.0, 0.0, 10.077]]}, "structure": {"method": "r²SCAN in VASP 6.6.1 (our patched build), on a k-mesh of 3×3×3, through Γ, with our own optimiser. PBEsol first relaxed 12 starts with no symmetry in a cell of 72 atoms: the dopant on each of the 2 distinct sites, and on the best one or two, with its neighbours moved out or in, with a bond broken in either of two ways, and shaken. r²SCAN then relaxed the lowest few there, each with the symmetry that it nearly had, and the best once more with no symmetry and a bond stretched. A form with less symmetry is taken only if it's lower by about 0.03 eV. In r²SCAN, a dopant whose valence differs from the replaced atom's began with a moment, and unless one is given lost it, or was lower without it. A hybrid's own relaxation, which wasn't run, might trap a carrier that this leaves free.", "site": "Si 2a, beside 4 C (quasi-cubic)", "point_group": "3m", "keeps_the_site's_symmetry": true, "dopant's_move_ang": 0.03, "bonds_ang": ["C 2.096", "C 2.096", "C 2.096", "C 2.109"], "moment_bohr_magnetons": 2.0, "the_replaced_atom's_bonds_ang": ["C 1.883", "C 1.883", "C 1.883", "C 1.889"], "atoms_near_the_dopant_ang": ["Mg 0.000 0.000 0.000", "C 0.000 -1.989 -0.662", "C -1.722 0.994 -0.662", "C 1.722 0.994 -0.662", "C 0.000 0.000 2.109", "Si 0.000 -1.806 -2.500", "Si -1.564 0.903 -2.500", "Si 1.564 0.903 -2.500", "Si -1.539 2.676 0.042", "Si 1.548 -2.671 0.042", "Si 3.087 -0.006 0.042", "Si 1.539 2.676 0.042", "Si -3.087 -0.006 0.042", "Si -1.548 -2.671 0.042", "C 0.000 0.000 -3.089", "Si -1.540 -0.889 2.572", "Si 1.540 -0.889 2.572", "Si 0.000 1.779 2.572", "C 3.079 -1.777 -0.594", "C 0.000 3.555 -0.594", "C -3.079 -1.777 -0.594", "C 1.541 -2.665 1.927", "C 3.078 -0.002 1.927", "C -3.078 -0.002 1.927", "C -1.541 -2.665 1.927", "C -1.537 2.667 1.927", "C 1.537 2.667 1.927"], "other_forms": [{"energy_over_it_eV": 0.06, "site": "Si 2b, beside 4 C (hexagonal)", "point_group": "3m", "keeps_the_site's_symmetry": true, "dopant's_move_ang": 0.0, "bonds_ang": ["C 2.093", "C 2.093", "C 2.093", "C 2.098"], "moment_bohr_magnetons": 2.0}], "notes": ["Another site or form lies close, and the other methods might prefer it."]}, "lattice_strain": {"method": "r²SCAN in VASP 6.6.1 (our patched build): the doped cell's stress, less the undoped cell's and corrected for the plane waves' cutoff and the forces left on its atoms, over the host's stiffness. This is the strain that would free the cell, to first order, averaged over the dopant's orientations. It includes the free carriers' own effect. The bands below are at the undoped lattice, and the gap's further change is the undoped host's under this strain, in r²SCAN.", "known_error": "Against measured lattices, for 17 dopants in Si, Ge, diamond, GaAs, GaSb and two oxides, the median error in the strain over the dopants' density was 0.25 Å³, or 9%, with every sign right, which passed our check. In those oxides, Nb's in SrTiO₃ was 1% too large, and Sn's in In₂O₃ 37% too small. It has no layered host.", "mean_linear_strain_percent": 0.325, "by_axis_percent": {"across c": 0.32, "along c": 0.334}, "linear_strain_over_the_dopants'_density_ang3": 2.42, "gap's_further_change_eV": -0.005}, "bands": {"method": "Each method is a self-consistent run in VASP 6.6.1 (our patched build) on the structure above, with a Gaussian smearing of 0.08 eV and no spin–orbit coupling. Our own script unfolds its orbitals by projecting them on the host's Bloch states. A doped cell's band edge is where most of the weight of the host's edge state has gone, so the dopant's own states may lie in the gap beyond it. Where the dopant splits degenerate states, an edge or valley is the mean of those that fold onto one k-point of the cell. Changes are from the same cell with no dopant, and an edge's own shift is against the mean potential at the cores of the host's atoms beyond the dopant's neighbours. A share on an atom is that of the weight within all the atoms' spheres. Carriers count as free where over half of their orbital (or 35%, if that gives a whole number of them) lies on the host's few states nearest the edge, or nearly all on its nearest dozen, and the edge itself holds some. Two filled orbitals that share one such state evenly count as one. The plane waves reach 430 eV, with the PAW files C_GW, Mg_GW and Si_GW. Levels are from the doped cell's valence edge, and their ranges are over the k-points that were run. The dopant's own are the states with over a quarter of their weight on it, within the energies that were looked at. For these levels, an edge that isn't well defined is taken as the undoped cell's, aligned by the potential at the cores, or, in a cell with no free carriers or partly filled band, as its lowest empty level, if that is higher.", "known_error": "Which of a dopant's carriers are bound, and its own levels, weren't checked against measurements, and one dopant in a cell can't be a mixture of charge states. Mo on 6.25% of In₂O₃'s In sites has no free electrons here in HSE06, though measured Mo-doped films have 2 to 5×10²⁰ cm⁻³. In our tests on F in ZnO and Al in Si, a cutoff of 620 eV with finer grids moved the meta-GGAs' change of gap, Fermi level and mass by at most 1%. For Al in 54 atoms of Si, a finer k-mesh moved HSE06's by 3%, 1% and under 1%. The array's shape matters. For 147 dopants in two shapes of cell, scaled to one concentration, r²SCAN's change of gap differed by a median of 0.012 eV (28% of it), and for one in ten by over 0.04 eV, or more than its own size.", "HSE06, a screened hybrid": {"k_mesh": "2×2×2, shifted off Γ", "spin": "It was started with a moment, and the array's moments are all parallel. An edge's level is the two spins' mean.", "outcome": "It gives no free carriers.", "moment_bohr_magnetons": {"cell": 2.0, "in_the_dopant's_sphere": 0.06, "in_its_neighbours'": 0.76}, "undoped_gap_eV": 3.137, "conduction_edge": {"shift_eV": 0.056, "weight_kept_percent": 98, "on_the_dopant_percent": 0.6, "minority_spin_over_majority_eV": 0.006}, "valence_edge": {"note": "It isn't well defined, since the dopant spreads its weight over levels that lie well apart.", "split_in_the_minority_spin_between": [{"shift_eV": -0.124, "weight_percent": 78}, {"shift_eV": 1.207, "weight_percent": 19}]}, "gap_between_the_cell's_filled_and_empty_bands_at_the_k_points_run_eV": 0.113, "valence_band_at_the_level_that_one_hole_for_each_dopant_would_reach": {"slope_over_the_undoped_band's": 0.85, "at_each_pair_of_k_points": [0.85, 0.85], "with_only_the_seven_nearest_put_down_to_the_array": 0.8, "with_the_array's_own_slowing": 0.65, "weight_kept_percent": 70, "on_the_dopant_percent": 1.3, "mostly_in_its_shell": "p", "on_the_replaced_atom_when_undoped_percent": 0.8}, "impurity_bands_in_the_gap": [{"spin": "minority", "range_at_its_few_k_points_eV": [-0.02, 0.55], "on_the_dopant_percent": 6, "on_its_neighbours_percent": 46, "can_hold_electrons": 1}, {"spin": "minority", "range_at_its_few_k_points_eV": [0.66, 1.21], "on_the_dopant_percent": 6, "on_its_neighbours_percent": 47, "can_hold_electrons": 1}, {"spin": "minority", "range_at_its_few_k_points_eV": [1.09, 1.21], "on_the_dopant_percent": 6, "on_its_neighbours_percent": 48, "can_hold_electrons": 1}], "energies_looked_at_eV": [-1.0, 6.6], "notes": ["Its k-mesh is too coarse to give a wide band's mean level or filling, and may part one such band into several entries."]}, "r²SCAN, a meta-GGA": {"k_mesh": "6×6×6, shifted off Γ", "spin": "It was started with a moment, and the array's moments are all parallel. An edge's level is the two spins' mean.", "outcome": "It gives no free carriers.", "moment_bohr_magnetons": {"cell": 2.0, "in_the_dopant's_sphere": 0.06, "in_its_neighbours'": 0.73}, "undoped_gap_eV": 2.605, "conduction_edge": {"shift_eV": 0.06, "weight_kept_percent": 98, "on_the_dopant_percent": 0.5, "minority_spin_over_majority_eV": 0.009}, "valence_edge": {"note": "It isn't well defined, since the dopant spreads its weight over levels that lie well apart.", "split_in_the_minority_spin_between": [{"shift_eV": -0.122, "weight_percent": 74}, {"shift_eV": 0.744, "weight_percent": 23}]}, "gap_between_the_cell's_filled_and_empty_bands_at_the_k_points_run_eV": -0.041, "valence_band_at_the_level_that_one_hole_for_each_dopant_would_reach": {"slope_over_the_undoped_band's": 0.84, "at_each_pair_of_k_points": [0.84, 0.84], "with_only_the_seven_nearest_put_down_to_the_array": 0.79, "with_the_array's_own_slowing": 0.62, "weight_kept_percent": 66, "on_the_dopant_percent": 1.4, "mostly_in_its_shell": "p", "on_the_replaced_atom_when_undoped_percent": 0.8}, "impurity_bands_in_the_gap": [{"spin": "minority", "mean_eV": 0.38, "range_eV": [0.23, 0.74], "filled_percent": 5, "on_the_dopant_percent": 6, "on_its_neighbours_percent": 45, "can_hold_electrons": 1}, {"spin": "minority", "mean_eV": 0.64, "range_eV": [0.47, 0.74], "filled_percent": 0, "on_the_dopant_percent": 5, "on_its_neighbours_percent": 47, "can_hold_electrons": 1}], "energies_looked_at_eV": [-1.1, 5.7], "notes": ["The cell's own gap is negative, as its filled and empty bands overlap."]}, "TASK, a meta-GGA made for band gaps": {"k_mesh": "6×6×6, shifted off Γ", "spin": "It was started with a moment, and the array's moments are all parallel. An edge's level is the two spins' mean.", "outcome": "It gives no free carriers.", "moment_bohr_magnetons": {"cell": 2.0, "in_the_dopant's_sphere": 0.05, "in_its_neighbours'": 0.76}, "undoped_gap_eV": 2.955, "conduction_edge": {"shift_eV": 0.067, "weight_kept_percent": 98, "on_the_dopant_percent": 0.5, "minority_spin_over_majority_eV": 0.006}, "valence_edge": {"note": "It isn't well defined, since the dopant spreads its weight over levels that lie well apart.", "split_in_the_minority_spin_between": [{"shift_eV": -0.121, "weight_percent": 72}, {"shift_eV": 0.725, "weight_percent": 25}]}, "gap_between_the_cell's_filled_and_empty_bands_at_the_k_points_run_eV": -0.058, "valence_band_at_the_level_that_one_hole_for_each_dopant_would_reach": {"slope_over_the_undoped_band's": 0.83, "at_each_pair_of_k_points": [0.83, 0.83], "with_only_the_seven_nearest_put_down_to_the_array": 0.77, "with_the_array's_own_slowing": 0.6, "weight_kept_percent": 64, "on_the_dopant_percent": 1.3, "mostly_in_its_shell": "p", "on_the_replaced_atom_when_undoped_percent": 0.8}, "impurity_bands_in_the_gap": [{"spin": "minority", "mean_eV": 0.36, "range_eV": [0.21, 0.72], "filled_percent": 5, "on_the_dopant_percent": 5, "on_its_neighbours_percent": 45, "can_hold_electrons": 1}, {"spin": "minority", "mean_eV": 0.62, "range_eV": [0.44, 0.72], "filled_percent": 0, "on_the_dopant_percent": 5, "on_its_neighbours_percent": 46, "can_hold_electrons": 1}], "energies_looked_at_eV": [-1.0, 6.4], "notes": ["The cell's own gap is negative, as its filled and empty bands overlap."]}, "LAK, a meta-GGA made for gaps and bonding": {"k_mesh": "6×6×6, shifted off Γ", "spin": "It was started with a moment, and the array's moments are all parallel. An edge's level is the two spins' mean.", "outcome": "It gives no free carriers.", "moment_bohr_magnetons": {"cell": 2.0, "in_the_dopant's_sphere": 0.06, "in_its_neighbours'": 0.74}, "undoped_gap_eV": 3.008, "conduction_edge": {"shift_eV": 0.058, "weight_kept_percent": 98, "on_the_dopant_percent": 0.5, "minority_spin_over_majority_eV": -0.001}, "valence_edge": {"note": "It isn't well defined, since the dopant spreads its weight over levels that lie well apart.", "split_in_the_minority_spin_between": [{"shift_eV": -0.12, "weight_percent": 74}, {"shift_eV": 0.768, "weight_percent": 24}]}, "gap_between_the_cell's_filled_and_empty_bands_at_the_k_points_run_eV": -0.028, "impurity_bands_in_the_gap": [{"spin": "minority", "mean_eV": 0.54, "range_eV": [0.27, 0.77], "filled_percent": 2, "on_the_dopant_percent": 5, "on_its_neighbours_percent": 47, "can_hold_electrons": 2}], "energies_looked_at_eV": [-1.0, 6.1], "notes": ["The cell's own gap is negative, as its filled and empty bands overlap."]}, "agreement": "The methods agree on the number of free carriers."}, "run_times": ["PBEsol relaxation of a doped cell in VASP, 12 runs (72 atoms): 172 to 478 s each on 8 vCPUs (AMD EPYC, Intel Xeon).", "r²SCAN relaxation of a doped cell in VASP, 3 runs (72 atoms): 753 to 1,936 s each on 32 vCPUs (AMD EPYC, Intel Xeon).", "r²SCAN stress of the doped cell in VASP (72 atoms): 1,511 s on 32 vCPUs (AMD EPYC).", "r²SCAN stress of the undoped cell in VASP (72 atoms): 927 s on 32 vCPUs (AMD EPYC).", "r²SCAN bands of the doped cell in VASP (72 atoms): 1,144 s on 32 vCPUs (AMD EPYC).", "r²SCAN bands of the undoped cell in VASP (72 atoms): 351 s on 32 vCPUs (Intel Xeon).", "TASK bands of the doped cell in VASP (72 atoms): 1,107 s on 32 vCPUs (AMD EPYC).", "TASK bands of the undoped cell in VASP (72 atoms): 404 s on 32 vCPUs (AMD EPYC).", "LAK bands of the doped cell in VASP (72 atoms): 863 s on 32 vCPUs (AMD EPYC).", "LAK bands of the undoped cell in VASP (72 atoms): 518 s on 32 vCPUs (AMD EPYC).", "HSE06 bands of the doped cell in VASP (72 atoms): 2,755 s on 32 vCPUs (AMD EPYC).", "HSE06 bands of the undoped cell in VASP (72 atoms): 1,266 s on 32 vCPUs (AMD EPYC)."]}